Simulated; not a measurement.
{"formula": "La6CBi2", "space_group": "Fm-3m", "property": "electric field gradients and quadrupole couplings", "method": {"name": "r²SCAN+rVV10", "program": "dft", "known_error": "These runs use the DFT code's usual PAW data, as the ground state did."}, "notes": ["The gradients are for atoms at rest. Vzz is the tensor's principal value of largest size. A coupling is the size of eQVzz/h, for the isotope's tabulated quadrupole moment Q (Stone, IAEA, INDC(NDS)-0833, 2021).", "Spin–orbit coupling is left out, which can move the gradients at and beside Bi. In our tests it moved some heavy elements' by next to nothing, and Bi's in Bi₂Se₃ by over half.", "The gradients are those of the magnetic state, whose order, uneven filling of the orbitals or slight distortion can give a site a gradient or an asymmetry that the structure's symmetry forbids. Where it makes a site's atoms differ, the largest is given. An NQR line leaves out the hyperfine field of that order, which would split it."], "caution": "The crystal's structure or ground state is in some doubt; see the notes after the results.", "values": {"sites": {"La": {"Vzz_1e21_V_per_m2": -11.3, "asymmetry": 0.0, "Vzz_axis": "along ⟨100⟩ (towards a neighbouring C)", "isotope": "139La", "quadrupole_coupling_size_MHz": 56.3, "highest_NQR_line_MHz": 12.1}, "C": {"Vzz_1e21_V_per_m2": 0.0}, "Bi": {"Vzz_1e21_V_per_m2": 0.0}}}, "structure": {"cell": {"a": 10.227}, "sites": [["La", "24e", 0.247, 0, 0], ["C", "4a", 0, 0, 0], ["Bi", "8c", 0.25, 0.25, 0.25]], "relaxed_in": "r²SCAN+rVV10", "starting_structure": "a calculated one from the Alexandria database"}, "ground_state": {"method": "r²SCAN+rVV10", "program": "dft", "energy_above_hull_meV_per_atom": 74, "magnetic_order": "ferromagnetic", "kind_of_order_is_decided_in_this_method": false}, "notes_on_the_results": {"notes": ["Among the atoms of La, Vzz lies along 3 different directions.", "The remaining notes are on the crystal's structure and ground state.", "The magnetic order is undecided, since a rougher run with opposed spins, which are slight within the atomic spheres, ended near or below parallel spins and wasn't followed up. DFT often gives a metal weak moments that the real one lacks, so this one's may not be real."]}, "run_times": {"this_property": ["r²SCAN+rVV10 single point with electric field gradients (9 atoms, 12×12×12 k-mesh, spin-polarised): 5.4 min on 4 vCPUs (Intel Xeon).", "r²SCAN+rVV10 single point with electric field gradients on a coarser k-mesh as a check (9 atoms, 9×9×9 k-mesh, spin-polarised): 90 s on 4 vCPUs (Intel Xeon).", "Together these used 27 vCPU-minutes."]}}